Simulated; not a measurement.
{"formula": "SnS2", "space_group": "P-3m1", "property": "band gap under pressure", "method": {"name": "r²SCAN+rVV10, from cells of slightly less and more volume with the shape and atoms relaxed, at 0 K", "program": "dft", "known_error": "In our tests of r²SCAN on nine mostly stiff crystals without moments, the gap's dE/d ln V was on average 1.0 eV from the measured one and its dE/dP 7 meV per GPa, though a soft crystal's error per GPa can be many times that."}, "notes": ["Its molecules, chains or layers are only weakly bound to one another, so the modulus, and any slope per GPa, is rough.", "The slopes leave out spin–orbit coupling, which can change them.", "The remaining notes are on the crystal's structure and ground state.", "The gap in r²SCAN+rVV10 is typically 20 to 30% too narrow, by our tests."], "caution": "Some of these results are doubtful; see the notes after them.", "values": {"gap_slope_with_pressure_meV_per_GPa": null, "gap_slope_with_log_volume_eV": null, "least_direct_gap_slope_with_log_volume_eV": -0.82, "hydrostatic_bulk_modulus_GPa": 25.0}, "measured": ["Measured: bulk modulus 29 GPa (berndtite, single crystal, linear P-V fit to 5 GPa, static compression).", "Measured: bulk modulus 27.9 GPa."], "structure": {"cell": {"a": 3.661, "c": 5.965}, "sites": [["Sn", "1a", 0, 0, 0], ["S", "2d", "1/3", "2/3", 0.2455]], "relaxed_in": "r²SCAN+rVV10", "starting_structure": "a measured one from the Crystallography Open Database"}, "ground_state": {"method": "r²SCAN+rVV10", "program": "dft", "energy_above_hull_meV_per_atom": 0, "band_gap_eV": 1.73, "band_gap_with_spin_orbit_eV": 1.73, "magnetic_order": "none"}, "notes_on_the_results": {"notes": ["With 2% less and more volume (steps of 0.02 in ln V), and the shape and atoms relaxed, the pressure changes by +0.56 and −0.44 GPa, which is a bulk modulus of 25.0 GPa. Each 1% of volume changes a by 0.09% and c by 0.82%.", "The r²SCAN+rVV10 gap changes by −78 meV when squeezed and by +63 meV when stretched. Those make no single slope, as the top of the valence bands moves to another k-point when squeezed. The squeezed side alone gives a dE/d ln V of 3.89 eV and the stretched side 3.13, and neither counts as a result.", "The least direct gap changes by +19 meV when squeezed and by −14 meV when stretched, so its dE/d ln V is −0.82 eV and its dE/dP is 33.0 meV per GPa.", "A slope of under 1 eV in the volume is within the method's error, so even its sign is unsure."]}, "run_times": {"this_property": ["r²SCAN+rVV10 relaxation in a fixed cell, 5 runs (3 atoms, 700 k-points): from 4 s (1 step) to 48 s (4 steps) on 4 vCPUs (Intel Xeon), summing to 74 s.", "r²SCAN+rVV10 single point with band energies, 3 runs (3 atoms): from 2 s (196 k-points, bands at 67 k-points) to 2 s (144 k-points, bands at 43 k-points) on 4 vCPUs (Intel Xeon), summing to 6 s.", "Together these used 5.3 vCPU-minutes."]}}